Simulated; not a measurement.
{"formula": "Pd2In2Al", "space_group": "P-3m1", "property": "Bader charges", "method": {"name": "r²SCAN, with Bader's analysis of the density", "program": "our DFT code", "known_error": "In our tests on over 100 crystals, our DFT code's and VASP's mean charges of an element differed by 0.01 e in the median, and by about 0.3 e at most, in perchlorates, where our DFT code's match a calculation with all the electrons."}, "notes": ["A Bader charge is not an oxidation state: in a salt it's usually smaller, and in an alloy it also counts how the atoms share the space.", "Our own script averages the atoms' charges, and gives any maximum of the density on a bond between two like atoms of a non-metal or metalloid to those atoms.", "Electrons between the atoms, as in an electride, count as an atom's unless the density has a maximum there."], "values": {"mean_charges_e": {"Pd": -1.24, "In": 0.45, "Al": 1.58}, "mean_basin_volumes_Å3": {"Pd": 21.6, "In": 19.9, "Al": 9.3}}, "structure": {"cell": {"a": 4.368, "c": 5.58}, "sites": [["Pd", "2d", "1/3", "2/3", 0.1386], ["In", "2d", "1/3", "2/3", 0.6437], ["Al", "1a", 0, 0, 0]], "relaxed_in": "r²SCAN", "starting_structure": "a calculated one from the Open Quantum Materials Database"}, "ground_state": {"method": "r²SCAN", "program": "our DFT code", "energy_above_hull_meV_per_atom": 39, "magnetic_order": "none"}, "run_times": {"this_property": ["Our DFT code, r²SCAN single point with Bader charges (5 atoms, 972 k-points): 13 s on 4 vCPUs (AMD EPYC)."]}}